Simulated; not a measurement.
{"series": "on α-cristobalite SiO₂(101) with 4.9 single silanols per nm²: first Ni(acac)₂ binds at O–H and loses acac as Hacac; and in this step H₂O replaces the grafted group's acac with OH, releasing Hacac, with or without a helper, whose own adsorption counts in energies from the gas", "what_changes": "the helping molecule", "about": "These values are gathered from the members' own records, and the series may have further members that aren't given here. A pair of members is compared in the methods that have both. The methods disagree on it if two put it in opposite orders, each by more than any stated margin, and it's otherwise too close to tell if one is within that margin. Signs are counted likewise. A percentage is null where the mean size is within the margin. Agreement between methods doesn't show that they're right.", "quantities": [{"quantity": "the largest rise on the whole way from the reactants to the products, any desorption included, in eV", "methods_and_checks": ["Plane-wave PAW DFT on slabs in the DFT code, with no zero-point terms. A learned potential proposed the structures, r²SCAN+rVV10 converged them, and any other method is a single point on those. This sort of step missed our check against measurements. Against 4 measured apparent activation energies, of silanes with silica's OH and of water with Al–CH₃, with zero-point terms added, r²SCAN+rVV10 was off by 0.27 eV on average (31% of their mean size), and too low in 2. On the same structures the error was 0.26 eV (30%) in HSE06-D3(BJ), 0.28 eV (33%) in rev-vdW-DF2, 0.48 eV (56%) in RPBE. Of 5 differences over 0.3 eV between those cases, r²SCAN+rVV10 had the right sign in 3, and was off by 0.45 eV (55%) on average. One reference was measured in supercritical CO₂, and one is our slope through two measured rates. No barrier of a metal precursor, or on a nitride, was checked. As a rough test of energies, one molecule's ligand exchanges in r²SCAN+rVV10 released this share of a whole cycle's measured heat, which includes the film's condensation: 72% for Al₂O₃. RPBE has no dispersion term, so can put a state that dispersion binds, as it does a large adsorbed molecule, far too high. The methods' agreement is therefore also counted without it."], "members": [{"member": "none", "note": "Its own record lists a doubt.", "r²SCAN+rVV10": 2.48, "HSE06-D3(BJ)": 2.39, "rev-vdW-DF2": 2.05, "RPBE": 1.72, "ωB97M-V": 2.53}, {"member": "one H₂O from the gas, which passes the proton on", "note": "No saddle was found.", "r²SCAN+rVV10": 2.92, "HSE06-D3(BJ)": 2.63, "rev-vdW-DF2": 2.25, "RPBE": 1.12, "ωB97M-V": 2.86}], "agreement": {"margin": 0.03, "all methods but RPBE": {"on_each_member's_sign": {"agree": 2, "disagree": 0}, "on_each_pair's_order": {"agree": 1, "disagree": 0}}, "all methods": {"on_each_member's_sign": {"agree": 2, "disagree": 0}, "on_each_pair's_order": {"agree": 0, "disagree": 1}}, "HSE06-D3(BJ) against r²SCAN+rVV10": {"on_each_member's_sign": {"agree": 2, "disagree": 0}, "on_each_pair's_order": {"agree": 1, "disagree": 0}, "mean_difference": -0.19, "mean_absolute_difference_as_percent_of_the_mean_size": 7.0, "mean_absolute_difference_in_changes_between_members_as_percent_of_their_mean_size": 45.5}, "rev-vdW-DF2 against r²SCAN+rVV10": {"on_each_member's_sign": {"agree": 2, "disagree": 0}, "on_each_pair's_order": {"agree": 1, "disagree": 0}, "mean_difference": -0.55, "mean_absolute_difference_as_percent_of_the_mean_size": 20.4, "mean_absolute_difference_in_changes_between_members_as_percent_of_their_mean_size": 54.5}, "ωB97M-V against r²SCAN+rVV10": {"on_each_member's_sign": {"agree": 2, "disagree": 0}, "on_each_pair's_order": {"agree": 1, "disagree": 0}, "mean_difference": -0.005, "mean_absolute_difference_as_percent_of_the_mean_size": 2.0, "mean_absolute_difference_in_changes_between_members_as_percent_of_their_mean_size": 25.0}, "RPBE against r²SCAN+rVV10": {"on_each_member's_sign": {"agree": 2, "disagree": 0}, "on_each_pair's_order": {"agree": 0, "disagree": 1}, "mean_difference": -1.28, "mean_absolute_difference_as_percent_of_the_mean_size": 47.4, "mean_absolute_difference_in_changes_between_members_as_percent_of_their_mean_size": 236.4}}}, {"quantity": "the adsorption energy, in eV", "methods_and_checks": ["Plane-wave PAW DFT on slabs in the DFT code, with no zero-point terms. A learned potential proposed the structures, r²SCAN+rVV10 converged them, and any other method is a single point on those. This sort of step missed our check against measurements. Against 4 measured apparent activation energies, of silanes with silica's OH and of water with Al–CH₃, with zero-point terms added, r²SCAN+rVV10 was off by 0.27 eV on average (31% of their mean size), and too low in 2. On the same structures the error was 0.26 eV (30%) in HSE06-D3(BJ), 0.28 eV (33%) in rev-vdW-DF2, 0.48 eV (56%) in RPBE. Of 5 differences over 0.3 eV between those cases, r²SCAN+rVV10 had the right sign in 3, and was off by 0.45 eV (55%) on average. One reference was measured in supercritical CO₂, and one is our slope through two measured rates. No barrier of a metal precursor, or on a nitride, was checked. As a rough test of energies, one molecule's ligand exchanges in r²SCAN+rVV10 released this share of a whole cycle's measured heat, which includes the film's condensation: 72% for Al₂O₃. RPBE has no dispersion term, so can put a state that dispersion binds, as it does a large adsorbed molecule, far too high. The methods' agreement is therefore also counted without it."], "members": [{"member": "none", "note": "Its own record lists a doubt.", "r²SCAN+rVV10": -0.91, "HSE06-D3(BJ)": -0.79, "rev-vdW-DF2": -0.65, "RPBE": -0.23, "ωB97M-V": -0.87}, {"member": "one H₂O from the gas, which passes the proton on", "r²SCAN+rVV10": -1.73, "HSE06-D3(BJ)": -1.46, "rev-vdW-DF2": -1.35, "RPBE": -0.58, "ωB97M-V": -1.61}], "agreement": {"margin": 0.03, "all methods but RPBE": {"on_each_member's_sign": {"agree": 2, "disagree": 0}, "on_each_pair's_order": {"agree": 1, "disagree": 0}}, "all methods": {"on_each_member's_sign": {"agree": 2, "disagree": 0}, "on_each_pair's_order": {"agree": 1, "disagree": 0}}, "HSE06-D3(BJ) against r²SCAN+rVV10": {"on_each_member's_sign": {"agree": 2, "disagree": 0}, "on_each_pair's_order": {"agree": 1, "disagree": 0}, "mean_difference": 0.195, "mean_absolute_difference_as_percent_of_the_mean_size": 14.8, "mean_absolute_difference_in_changes_between_members_as_percent_of_their_mean_size": 18.3}, "rev-vdW-DF2 against r²SCAN+rVV10": {"on_each_member's_sign": {"agree": 2, "disagree": 0}, "on_each_pair's_order": {"agree": 1, "disagree": 0}, "mean_difference": 0.32, "mean_absolute_difference_as_percent_of_the_mean_size": 24.2, "mean_absolute_difference_in_changes_between_members_as_percent_of_their_mean_size": 14.6}, "ωB97M-V against r²SCAN+rVV10": {"on_each_member's_sign": {"agree": 2, "disagree": 0}, "on_each_pair's_order": {"agree": 1, "disagree": 0}, "mean_difference": 0.08, "mean_absolute_difference_as_percent_of_the_mean_size": 6.1, "mean_absolute_difference_in_changes_between_members_as_percent_of_their_mean_size": 9.8}, "RPBE against r²SCAN+rVV10": {"on_each_member's_sign": {"agree": 2, "disagree": 0}, "on_each_pair's_order": {"agree": 1, "disagree": 0}, "mean_difference": 0.915, "mean_absolute_difference_as_percent_of_the_mean_size": 69.3, "mean_absolute_difference_in_changes_between_members_as_percent_of_their_mean_size": 57.3}}}, {"quantity": "the reaction energy, in eV", "methods_and_checks": ["Plane-wave PAW DFT on slabs in the DFT code, with no zero-point terms. A learned potential proposed the structures, r²SCAN+rVV10 converged them, and any other method is a single point on those. This sort of step missed our check against measurements. Against 4 measured apparent activation energies, of silanes with silica's OH and of water with Al–CH₃, with zero-point terms added, r²SCAN+rVV10 was off by 0.27 eV on average (31% of their mean size), and too low in 2. On the same structures the error was 0.26 eV (30%) in HSE06-D3(BJ), 0.28 eV (33%) in rev-vdW-DF2, 0.48 eV (56%) in RPBE. Of 5 differences over 0.3 eV between those cases, r²SCAN+rVV10 had the right sign in 3, and was off by 0.45 eV (55%) on average. One reference was measured in supercritical CO₂, and one is our slope through two measured rates. No barrier of a metal precursor, or on a nitride, was checked. As a rough test of energies, one molecule's ligand exchanges in r²SCAN+rVV10 released this share of a whole cycle's measured heat, which includes the film's condensation: 72% for Al₂O₃. RPBE has no dispersion term, so can put a state that dispersion binds, as it does a large adsorbed molecule, far too high. The methods' agreement is therefore also counted without it."], "members": [{"member": "none", "note": "Its own record lists a doubt.", "r²SCAN+rVV10": 1.09, "HSE06-D3(BJ)": 1.09, "rev-vdW-DF2": 0.81, "RPBE": 0.48, "ωB97M-V": 1.17}, {"member": "one H₂O from the gas, which passes the proton on", "r²SCAN+rVV10": 1.19, "HSE06-D3(BJ)": 1.17, "rev-vdW-DF2": 0.9, "RPBE": 0.54, "ωB97M-V": 1.26}], "agreement": {"margin": 0.03, "all methods but RPBE": {"on_each_member's_sign": {"agree": 2, "disagree": 0}, "on_each_pair's_order": {"agree": 1, "disagree": 0}}, "all methods": {"on_each_member's_sign": {"agree": 2, "disagree": 0}, "on_each_pair's_order": {"agree": 1, "disagree": 0}}, "HSE06-D3(BJ) against r²SCAN+rVV10": {"on_each_member's_sign": {"agree": 2, "disagree": 0}, "on_each_pair's_order": {"agree": 1, "disagree": 0}, "mean_difference": -0.01, "mean_absolute_difference_as_percent_of_the_mean_size": 0.9, "mean_absolute_difference_in_changes_between_members_as_percent_of_their_mean_size": 20.0}, "rev-vdW-DF2 against r²SCAN+rVV10": {"on_each_member's_sign": {"agree": 2, "disagree": 0}, "on_each_pair's_order": {"agree": 1, "disagree": 0}, "mean_difference": -0.285, "mean_absolute_difference_as_percent_of_the_mean_size": 25.0, "mean_absolute_difference_in_changes_between_members_as_percent_of_their_mean_size": 10.0}, "ωB97M-V against r²SCAN+rVV10": {"on_each_member's_sign": {"agree": 2, "disagree": 0}, "on_each_pair's_order": {"agree": 1, "disagree": 0}, "mean_difference": 0.075, "mean_absolute_difference_as_percent_of_the_mean_size": 6.6, "mean_absolute_difference_in_changes_between_members_as_percent_of_their_mean_size": 10.0}, "RPBE against r²SCAN+rVV10": {"on_each_member's_sign": {"agree": 2, "disagree": 0}, "on_each_pair's_order": {"agree": 1, "disagree": 0}, "mean_difference": -0.63, "mean_absolute_difference_as_percent_of_the_mean_size": 55.3, "mean_absolute_difference_in_changes_between_members_as_percent_of_their_mean_size": 40.0}}}]}